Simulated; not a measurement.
{"fragment": "cyclo[C(CH2CH3)(SiCl)CHCHCHCH]", "formula": "SiC7H9Cl", "face": "CoSi₂(110)", "about": "Part of a network of reactions for the thermal atomic layer deposition of CoSi2 on itself. The slab was cut from the crystal at rev-vdW-DF2's lattice (a = 5.349 Å), and is 7.6 Å thick, with its lowest 60% of atoms held and Co and Si outermost. In rev-vdW-DF2 its surface energy is 16% above that of the lowest face that was tried, (111), at chemical potentials midway between those of the film's equilibria with its two neighbouring solids. In rev-vdW-DF2's tests of this slab with Cl, CO and an adatom, a finer k-mesh than the energies' moved an energy of adsorption by up to 0.03 eV (1.8%), a wider cell (where the site was the same) by 0.02 eV (1.3%), and more held layers by 0.03 eV (1.8%), where the percentages are of those energies' mean size.", "method": "Plane-wave PAW DFT. rev-vdW-DF2 made the structures and vibrations, from starts that learned potentials proposed, and r²SCAN+rVV10, optB88-vdW and RPBE are single points on those structures. optB88-vdW is close kin to rev-vdW-DF2, so their agreement shows little, and RPBE has no dispersion, so it binds large fragments too weakly. A star marks what is adsorbed. Each fragment is alone in its cell on a clean face, where a film that grows is crowded and rough. Energies are electronic, with no zero-point energy unless they say so. The slab is Co30Si60, with its lowest 54 atoms held, in a cell of 1.21 nm² by 27.5 Å, with a dipole correction. Its k-mesh is 2×2 shifted for structures and 3×3 shifted for energies, which are extrapolated from a Gaussian smearing of 0.2 eV. Each energy had a search for lower electronic states. rev-vdW-DF2's also tested for a magnet, and the other methods have spin only where it found one. Free molecules and solids were relaxed in rev-vdW-DF2 too, in cells and meshes of their own, and each method has one cutoff for them and the slab. Atoms count as bonded within 1.22 times the sum of their covalent radii plus 0.1 Å, and hollows of different stacking aren't told apart. Wavenumbers are with the slab held still, so by the reduced mass the stretch of a bond to one of its atoms is too low, by up to about half where that atom is much the lighter.", "search": "The learned potential PET-MAD relaxed 112 starts, which were made by docking it at random sites. It then tried 96 changes to the lowest. Another learned potential relaxed 144 more starts. DFT relaxed 5 of the proposed structures.", "known_errors": ["Against 9 binding energies of H, O and small molecules on Ru, Rh and Ir, derived from measurements, the mean absolute error was 0.33 eV (29% of the mean size) in rev-vdW-DF2, 0.49 (43%) in r²SCAN+rVV10, 0.33 (29%) in optB88-vdW and 0.29 (25%) in RPBE. In rev-vdW-DF2, all of them were too strong. RPBE's error is mostly that of NH₃ and two alkanes, which it binds too weakly or not at all. In rev-vdW-DF2, 7 differences between them of over 0.2 eV (0.61 on average) were 25% off, and 100% had the right sign. So rev-vdW-DF2 missed our pass mark (0.2 eV and 25%, with differences under 50% off and 85% right in sign). Trends between faces are barely tested. No measured case had a halogen, a precursor or a large ligand, or was on Mo or a compound.", "A random 75 early fragments were searched again, about three times as hard and from another seed. In rev-vdW-DF2 that found a state over 0.1 eV lower (3% of a mean formation energy) in 6 of them, by at most 0.8 eV. The larger ones among them had had about 50 to 65 starts on PET-MAD, where later ones have 112."], "first_starts_that_became_something_else_on_PET-MAD": {"[CH3][CH2][C]12[CH][CH][CH][CH]1[Si]2[Cl]*": 22, "cyclo[C(CH2CH3)CH(SiCl)CHCHCH]*": 9, "cyclo[C(CH2CH3)CHCH(SiCl)CHCH]*": 2, "[CH3][CH2][C]12[CH][CH][CH][CH]1[Si]2* + Cl*": 2, "others": 6}, "formation_energy_eV": {"reaction": "7 CH4(g) + SiH4(g) + HCl(g) → cyclo[C(CH2CH3)(SiCl)CHCHCHCH]* + 12 H2(g)", "rev-vdW-DF2": 4.65, "r²SCAN+rVV10": 5.36, "optB88-vdW": 4.56, "RPBE": 7.33, "range": "2.77 eV, 51% of their mean size (0.80 eV without RPBE)", "signs": "agree"}, "in_rev-vdW-DF2": {"bonded": "Si to 1 Co and 2 Si; C to 1 Si (×2)", "bonds_to_the_slab_Å": {"Si9–Co(s)": [2.18], "Si9–Si(s)": [2.46, 2.88], "C15–Si(s)": [1.96], "C17–Si(s)": [1.95]}, "own_bonds_Å": {"C1–C5": 1.53, "C5–C8": 1.54, "C8–Si9": 1.94, "Si9–Cl10": 2.09, "C8–C11": 1.51, "C11–C13": 1.34, "C13–C15": 1.5, "C8–C17": 1.56, "C15–C17": 1.55}, "bader_charge_e": -0.91, "bader_charges_e": {"C1": 0.02, "C5": 0.06, "C8": -0.58, "Si9": 1.51, "Cl10": -0.75, "C11": -0.06, "C13": -0.04, "C15": -0.56, "C17": -0.58}, "work_function_eV": {"clean": 5.09, "with_it": 4.68}, "d_band_centre_of_the_bonded_atoms_when_clean_eV": -1.17, "largest_move_of_a_slab_atom_Å": 0.33, "poses_and_their_eV_above_it_on_the_structures_mesh": [["Si to 1 Co and 1 Si; C to 1 Si (×2)", 0.0], ["Si to 1 Co and 2 Si; C to 1 Si (×2)", 0.0], ["Si to 1 Co and 2 Si; C to 1 Si (×2); C to 1 Co (×2)", 0.08], ["Si to 1 Co and 1 Si; C to 1 Co (×3); C to 1 Si", 0.18], ["Si to 1 Co and 1 Si; C to 1 Si; C to 1 Co (×3)", 0.18]], "structure_Å": "C1 0.00 0.00 3.82; H2 -0.77 -0.71 3.46; H3 0.08 0.81 3.07; H4 -0.37 0.45 4.75; C5 1.34 -0.69 4.06; H6 2.07 0.02 4.47; H7 1.22 -1.49 4.81; C8 1.98 -1.32 2.79; Si9 0.86 -2.62 1.91; Cl10 -0.05 -3.80 3.37; C11 3.27 -2.02 3.11; H12 3.31 -2.91 3.74; C13 4.35 -1.40 2.60; H14 5.38 -1.71 2.76; C15 3.98 -0.17 1.83; H16 4.31 0.74 2.38; C17 2.44 -0.27 1.74; H18 1.95 0.70 1.89; Co(s) 1.51 -3.20 -0.10; Si(s) 2.00 -0.88 -0.07; Si(s) -0.46 -1.64 0.09; Si(s) 4.77 0.07 0.05"}, "run_times": ["a search for a fragment's poses with the learned potential PET-MAD (108 atoms): 2,101 s on 16 vCPUs (Intel Xeon).", "relaxations with a learned potential, and not DFT (108 atoms): 32 s on one shared H100.", "rev-vdW-DF2 relaxation of a slab, 6 runs (90 to 108 atoms): 25 to 644 s each on 16 vCPUs (AMD EPYC, Intel Xeon).", "rev-vdW-DF2 single point on a slab, with a search for lower electronic states, 4 runs (90 to 108 atoms): 54 to 509 s each on 16 vCPUs (AMD EPYC, Intel Xeon).", "r²SCAN+rVV10 single point on a slab, with a search for lower electronic states, 2 runs (90 to 108 atoms): 262 to 338 s each on 16 vCPUs (Intel Xeon).", "optB88-vdW single point on a slab, with a search for lower electronic states, 2 runs (90 to 108 atoms): 78 to 86 s each on 16 vCPUs (AMD EPYC).", "RPBE single point on a slab, with a search for lower electronic states, 2 runs (90 to 108 atoms): 65 to 125 s each on 16 vCPUs (AMD EPYC, Intel Xeon).", "rev-vdW-DF2 force constants of an adsorbate by finite differences in the DFT code, 3 runs (108 atoms): 717 to 950 s each on 16 vCPUs (AMD EPYC, Intel Xeon)."]}